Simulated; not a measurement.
{"formula": "CuCoF4", "space_group": "Cmmm", "property": "refractive index and optical absorption", "method": {"name": "r²SCAN+U by independent particles, moved to HSE06's gap, without excitons, local fields, phonons or spin–orbit coupling", "program": "dft", "known_error": "We have no test on magnets, and in our tests on 54 other crystals with direct gaps over 1.2 eV, it missed the refractive index measured below the gap by 3% on average."}, "notes": ["HSE06 can hold up moments and open a false gap in a compound that is really a metal, as many with one d electron or a mixed valence are.", "The onsets share the error of HSE06's gap. In our tests on 44 magnetic insulators of 3d metals, HSE06 missed the measured gap, mostly an edge of absorption, by 0.7 eV on average, and was usually too wide.", "Coordinates of k are in the reciprocal axes of the conventional cell.", "The remaining notes are on the crystal's structure and ground state.", "r²SCAN+U can choose the wrong magnetic order, or give one to a crystal that really has none."], "caution": "Some of these results are doubtful; see the notes after them.", "values": {"refractive_index_at_long_wavelengths": 1.56, "electronic_permittivity": 2.43, "refractive_index_at_589_nm": 1.58, "refractive_index_at_589_nm_by_polarisation": {"along a": 1.56, "along b": 1.6, "along c": 1.57}, "birefringence_at_long_wavelengths": 0.034, "birefringence_at_589_nm": 0.036, "abbe_number": 43, "onset_of_direct_absorption_at_1_per_μm_eV": 4.03, "onset_above_band_gap_eV": 1.0, "onset_of_direct_absorption_at_10_per_μm_eV": 5.3, "direct_absorption_at_589_nm_per_μm": 0, "efficiency_of_an_ideal_solar_cell_0.5_μm_thick_by_direct_absorption_percent": 0.1}, "structure": {"cell": {"a": 6.597, "b": 6.375, "c": 3.243}, "sites": [["Cu", "2a", 0, 0, 0], ["Co", "2c", 0.5, 0, 0.5], ["F", "4h", 0.2002, 0, 0.5], ["F", "4i", 0, 0.2969, 0]], "relaxed_in": "r²SCAN+U (U = 2.3 eV on Co)", "starting_structure": "a calculated one from the Open Quantum Materials Database"}, "ground_state": {"method": "r²SCAN+U", "program": "dft", "energy_above_hull_meV_per_atom": 19, "magnetic_order": "ferrimagnetic"}, "notes_on_the_results": {"notes": ["Every transition is moved up by 3.16 eV, which makes the least direct gap 3.67 eV, as in HSE06. The band gap in HSE06 is 3.03 eV, and without a phonon or the flip of a spin nothing is absorbed between the two.", "The transition across r²SCAN+U's least direct gap, at the zone-boundary point k = (1, 0, 0), is forbidden or nearly so: its Kane energy 2|p|²/m is under 0.01 eV. No transition at that point up to 3.0 eV higher has a mean Kane energy of 1 eV.", "Direct absorption that is under 1 per μm, but can still matter in a thick piece, begins at the least direct gap of 3.67 eV.", "Some polarisation reaches 1 per μm at 3.87 eV, and at 4.15 eV all of them do, a spread of 0.28 eV. By axis, it is first reached at 4.15 eV along a, 4.10 eV along b and 3.87 eV along c.", "Up to 11 eV, the mean ε₂, smoothed, has 6 peaks, of which the lowest in energy and the most prominent are 0.51 at 4.5 eV, 1.1 at 5.9 eV, 1.2 at 6.6 eV and 1.3 at 9.9 eV.", "Sunlight (AM1.5G) offers 1.7 mA/cm² above the band gap of 3.03 eV, of which a film 500 nm thick on a mirror, with no reflection at its front, absorbs 0.1 by direct transitions. With only the radiative loss of a perfect absorber with that gap, a film's efficiency would be 0.1%. That is as uncertain as the absorption near the edge.", "The shift exceeds the gap that it corrects, so the strength of the absorption near the edge is uncertain. Where that absorption is strong, the index is uncertain too, even at long wavelengths. In a magnet one shift for all transitions is crude, and those within an ion's own shell, which colour many such crystals, are missing.", "The remaining notes are on the crystal's structure and ground state.", "The crystal has moments on Cu, which has no U, and in our tests on such compounds the gap in r²SCAN+U was typically a third of HSE06's."]}, "run_times": {"this_property": ["HSE06 single point (6 atoms, 128 k-points, spin-polarised): 13 s on 16 vCPUs (AMD EPYC).", "r²SCAN+U single point with independent-particle optics, 2 runs (6 atoms, 512 k-points, spin-polarised): 33 s (1 k-point for the optics, 14 empty bands) and 2.6 min (22 empty bands) on 4 vCPUs (AMD EPYC).", "Together these used 16 vCPU-minutes."]}}